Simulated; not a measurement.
{"formula": "AgCoPaO4", "space_group": "Imma", "property": "barrier to an ion's migration", "of": {"ion": "Ag", "charge": 1, "mechanism": "vacancy", "path": "the easiest"}, "method": {"name": "r²SCAN+U (U = 2.3 eV on Co) in a supercell, on paths from nudged elastic bands in the learned potential PET-OMat", "program": "The DFT code, with UPET 0.3.1 and ASE 3.30 for the paths", "known_error": "For vacancies of singly charged cations in eleven crystals in our tests, plain r²SCAN missed measured barriers by 0.1 eV on average, and at worst by 0.3 eV; none of those tests was on a magnet."}, "notes": ["The barrier is the least energy, above the lowest form of one isolated vacancy, at which the hops that were found join into an endless path. The energy to make the vacancy, its binding to other defects, and zero-point motion are left out.", "The supercell has 56 atoms and repeats every 9.4 Å, with the crystal's lattice held. The vacancy is made by removing Ag⁺, against a uniform background charge, so no polaron goes with it.", "Each energy has its own size correction, for the strain between the defect and its periodic copies, which the potential finds in a cell of 280 atoms.", "The search follows a limited number of forms and hops, and can miss a lower path.", "Fixed settings of the search for hops, unless a run says otherwise: BFGS relaxes the defect's forms to 0.015 eV/Å or for 150 steps, whichever comes first. A band starts with 5 to 9 images between its ends, and has springs of 1 eV/Å² and the improved tangent. FIRE moves it to 0.3 eV/Å or for 25 steps, and then, with its top image climbing and looser limits for the others, to 0.04 eV/Å or for 80 steps. A band that passes a resting place is split there. A top image that hasn't settled is then moved on its own, by BFGS. A hop is given up if its ends relax to other places, if over 0.12 eV/Å is left on its top image, or if an atom jumps over 2.2 Å between images. In a larger cell BFGS relaxes each form and saddle to 0.01 eV/Å or for 110 steps, with a saddle kept from moving along its band. Any band still running 120 minutes into the search is stopped, and so is any relaxation at 180 minutes.", "Fixed settings of DFT's correction of a hop: it takes up to 10 quasi-Newton steps, which start from the potential's force constants and move no atom over 0.2 Å. They end once the next is predicted to change the energy by under 0.02 eV, or 0.06 after the last that is allowed, and that change is added. A saddle whose first forces reach 0.15 eV/Å (rms) is also tested by a step off it.", "The values leave out spin–orbit coupling.", "The remaining notes are on the crystal's structure and ground state.", "Few compounds of Pa have been made, so a missing competing phase is likelier than usual.", "In our tests on oxides, the gap in r²SCAN with a U missed measured ones by 0.5 eV on average, and was about as often too wide as too narrow.", "r²SCAN+U can choose the wrong magnetic order, or give one to a crystal that really has none."], "caution": "Some of these results are doubtful; see the notes after them.", "values": {"barrier_eV": 0.39, "path_crosses_the_crystal": "along b", "hops_calculated_in_DFT": [{"between": "two Ag sites", "length_Å": 4.77, "direction": "in the bc plane", "saddle_above_the_lowest_form_eV": 0.39}], "neighbours_of_the_moving_ion": {"at_the_limiting_saddle": "3 O at 2.26 Å, 3 more O at 2.65 to 2.83 Å and 2 Pa at 3.20 Å", "nearest_other_atom_there": "Co at 3.29 Å", "nearest_O_there_had_they_not_moved": "2.18 to 2.27 Å", "nearest_O_when_it_is_on_its_lattice_site": "4 at 2.29 to 2.38 Å"}, "size_correction_in_the_barrier_eV": -0.02, "by_the_learned_potential_alone": {"barrier_eV": 0.39, "energies_along_the_limiting_hop_without_size_correction_eV": [0.0, 0.15, 0.3, 0.41, 0.4, 0.39, 0.41, 0.4, 0.31, 0.16, 0.01], "limiting_hop_bows_by_Å": 0.0}}, "structure": {"cell": {"a": 6.079, "b": 7.135, "c": 9.083}, "sites": [["Ag", "4e", 0, 0.25, 0.6742], ["Co", "4c", 0.25, 0.25, 0.25], ["Pa", "4a", 0, 0, 0], ["O", "8h", 0, 0.0475, 0.2323], ["O", "8i", 0.2186, 0.25, 0.0074]], "relaxed_in": "r²SCAN+U (U = 2.3 eV on Co)", "starting_structure": "a calculated one from the Alexandria database"}, "ground_state": {"method": "r²SCAN+U", "program": "dft", "energy_above_hull_meV_per_atom": 156, "magnetic_order": "antiferromagnetic"}, "notes_on_the_results": {"notes": ["The potential's own values, the neighbours at the saddle and the size corrections come from structures that the learned potential PET-OMat relaxed and DFT didn't. The potential was trained on PBE, and has no notion of charge.", "For the vacancy and the saddle, DFT's energy is that of a structure which the potential relaxed and DFT didn't, since DFT's forces on it were already small.", "The supercell's net moment is 0.0 μB with the vacancy at rest, and 0.0 at the saddle. Each was started from one pattern of spins, and other states of the spins or orbitals, which weren't searched, could shift the barrier.", "On the potential's vacancy and saddle, r²SCAN+U found forces of 0.04 eV/Å (rms), so small that the energy to be gained by relaxing was only estimated.", "Joining hops into one network in all three directions takes 0.52 eV, by a calculation that rests partly on structures which only the potential relaxed.", "To the potential this lattice is squeezed, with a mean pressure of 2.3 GPa, which can shift its own values. PET-OMat learned the oxides and fluorides of Co with a Hubbard U. PET-OMat takes no spins as input, and learned mostly from parallel ones.", "In the supercell the potential has 0.41 eV for the saddle that limits its own easiest path, and on the same structures, with no atom moved, a second potential, MACE-MPA-0, has 0.59 eV."]}, "run_times": {"this_property": ["The learned potential PET-OMat, relaxations and nudged elastic bands for a vacancy's hops (55 atoms, at least 2 paths, minima and saddles relaxed again with 279 atoms): 59 s on 16 vCPUs (Intel Xeon).", "The learned potential PET-OMat, finite-difference Hessian to precondition DFT's steps, 2 runs (55 atoms): 38 to 40 s each on 4 vCPUs (AMD EPYC).", "r²SCAN+U single point, 2 runs (55 atoms, 1 k-point, spin-polarised, charged cell): 1.9 to 2.4 min each on 4 vCPUs (AMD EPYC).", "Together these used 38 vCPU-minutes."]}}